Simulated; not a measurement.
{"formula": "ZrSe3", "space_group": "P2_1/m", "property": "relaxed structure and ground state", "method": {"name": "r²SCAN-L", "program": "VASP 6.6.1", "in_general": "The crystal is relaxed with density functional theory in VASP, a plane-wave PAW code, using r²SCAN-L, a meta-GGA functional that takes the density's Laplacian in place of the orbitals' kinetic energy, with spin. DFT starts from a learned potential's guess (PET-MAD or PET-OMat) where that lies near the starting structure, and from the starting structure too where the guess goes far. A few collinear magnetic orders are tried wherever a moment survives, and the relaxation keeps the starting symmetry unless such an order lowers it. All this is at 0 K, for perfectly ordered crystals, without zero-point energy, spin–orbit coupling, a Hubbard U or long-range dispersion forces. VASP gives the energies, forces and stresses, and our own optimiser moves the atoms and the cell, with the stress corrected for the finite cutoff. With moments it converges badly in VASP at these settings. In our tests on 16 small magnets a tenth of its runs failed, and only four crystals had a result after four or more hours on 16 CPUs. Four elements that it doesn't take here converged in it to energies that seem too low by over 0.1 eV per atom, and a compound could do the same.", "caveats": ["In our tests this functional took one or more elements, which it isn't run on, to energies that seem too low by over 0.1 eV per atom. A compound could do the same."]}, "structure": {"cell": {"a": 5.494, "b": 3.776, "c": 9.729, "beta": 97.8}, "sites": [["Zr", "2e", 0.2132, 0.25, 0.3471], ["Se", "2e", 0.0432, 0.25, 0.8213], ["Se", "2e", 0.6148, 0.25, 0.8234], ["Se", "2e", 0.737, 0.25, 0.4471]], "relaxed_in": "r²SCAN-L", "starting_structure": "a measured one from the Crystallography Open Database", "before_relaxation": {"space_group": "P2_1/m", "cell": {"a": 5.41, "b": 3.77, "c": 9.45, "beta": 97.5}, "sites": [["Zr", "2e", 0.215, 0.25, 0.343], ["Se", "2e", 0.045, 0.25, 0.825], ["Se", "2e", 0.612, 0.25, 0.831], ["Se", "2e", 0.736, 0.25, 0.447]]}}, "values": {"volume_Å3_per_atom": 24.99, "density_g_per_cm3": 5.45, "formation_energy_eV_per_atom": -1.179, "band_gap_eV": 0.69, "least_direct_gap_eV": 0.96, "magnetic_order": "none"}, "measured": ["Measured at an unlisted temperature: a = 5.410 Å, b = 3.770 Å, c = 9.450 Å and β = 97.50° (Naturwissenschaften 45, 416, 1958; COD 1538873). The relaxed volume is 4.6% larger. In the measured cell, the relaxed fractional coordinates put every atom within 0.08 Å of its measured place."], "notes_on_the_results": {"notes": ["Relaxed ZrSe₃: space group P2_1/m, 8 atoms in the primitive cell, 24.99 Å³ per atom, 5.45 g/cm³", "Neighbours: Zr has 8 Se (2 at 2.74, 4 at 2.76 and 2 at 2.91 Å). Se1 has 1 Se at 2.36 Å and 2 Zr at 2.76 Å. Se2 has 1 Se at 2.36 Å and 2 Zr at 2.76 Å. Se3 has 4 Zr (2 at 2.74 and 2 at 2.91 Å). The shortest Zr–Zr distance is 3.78 Å.", "The strongest bonds, judged by their lengths, form layers, and the shortest contact between those is Se–Se at 4.04 Å.", "Formation energy: −1.179 eV per atom, from hcp Zr (space group P6_3/mmc) and trigonal Se (space group P3_121).", "Magnetism: no moments survive from a start with parallel spins.", "Band gap (r²SCAN-L): 0.69 eV, indirect, from a point near k = (0.11, 0, −0.01) to the zone-boundary point k = (0.5, 0, 0). The least direct gap is 0.96 eV, at the zone-boundary point k = (0.5, 0, 0). Here k is in the reciprocal axes of the conventional cell."]}, "run_times": {"this_calculation": ["VASP, r²SCAN-L single point (8 atoms, 24 k-points, spin-polarised, light settings): 3.4 min on 4 vCPUs (AMD EPYC).", "VASP, r²SCAN-L single point (8 atoms, 128 k-points): 1.9 min on 16 vCPUs (AMD EPYC).", "The learned potential PET-OMat, finite-difference Hessian to precondition DFT's relaxation, 2 runs (8 atoms): 12 to 13 s each on 4 vCPUs (AMD EPYC).", "VASP, r²SCAN-L relaxation, 2 runs (8 atoms): 4.7 min (48 k-points, 4 steps) and 5.2 min (120 k-points, 3 steps) on 16 vCPUs (Intel Xeon).", "VASP, r²SCAN-L single point with band energies (8 atoms, 120 k-points, bands at 303 k-points): 4.3 min on 16 vCPUs (AMD EPYC).", "Together these used 4.6 vCPU-hours."]}}